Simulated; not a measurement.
{"material": "amorphous SiO₂/largely crystalline HfO₂ with an oxide layer of 50% Nb and 50% Tm, at 10.9×10¹⁴ cations/cm²", "family": "thinner and thicker dipole layers between amorphous silica and largely crystalline hafnia", "design": {"dopant": "Nb", "codopant": "Tm", "share": 50, "cations": 12}, "added_cations_1e14_per_cm2": {"Nb": 5.44, "Tm": 5.44}, "method": "Learned potentials made this structure. NEP89 quenched the two films, and PET-MAD relaxed them, and then, with every mass set to 25 u, melted the middle of the stack at 5000 K, held it at 3200 K for 4.5 ps, cooled it to 1400 K in 9 ps and then to 100 K, and relaxed it. r²SCAN in our DFT code at 500 eV (PAW, Γ point, dipole correction) then relaxed it for up to 12 steps, towards 0.12 eV/Å. Atoms tagged 0 stayed where the potentials put them, and those tagged 2 moved as one body. The undoped stacks' and crystalline oxides' values were calculated beforehand in our DFT code, with the same PAW files. A threshold shift is the vacuum step of a blank, which is the same stack with a layer of HfO₂, less this stack's. The learned potential is poor for open 4f shells, so it melted Lu in place of Tm, and only the DFT relaxation tells the two apart. There Tm is trivalent, with its 4f electrons held in the core, so their levels are left out of the gap. The blank's layer has as many cations as this one. What HSE06 adds to the blank is taken from a blank with eight. No cell was tested for whether bonds still join the silica to the hafnia.", "check_against_measurements": "At this dose the method failed its check. With La, Al and Y, mean shifts from the blank were 0.37 V off, where predicting no shift gives 0.29, though the three came out in the measured order. From the stack with no layer, which wasn't the check's zero, they were 0.20 V off. The measured values were interpolated or scaled from other doses, and the other elements and quantities are unchecked at this one. No measured shift was compared for Nb. No measured shift was compared for Tm.", "limits": "There is no silicon channel, gate metal or fixed charge, and the layer was put at the interface by hand. The potentials have no explicit long-range electrostatics. PET-MAD's energies favour large dipoles more than r²SCAN's do, so it probably exaggerates differences between layers. The slab's free faces can set its gap. The melt's height is fixed by an assumed volume for each oxide, which the added thickness mostly repeats.", "note": "This is one small glass. Its step scatters from glass to glass by 0.6 to 1.2 V, depending on the layer, so only the mean of many is a prediction. A state's shares are as our DFT code divides it among the atoms, and another division would give other shares.", "caution": "Some of these results are doubtful; see the notes after them.", "zero_of_the_shifts": "The blank only adds HfO₂ to HfO₂, which should shift nothing, yet its vacuum step lies 0.41 ± 0.05 V from that of the stack with no layer, for an unknown cause. So the zero of these shifts is unsure by about that much, and those from the blank were mostly more negative than the measured ones. This layer's mean shift is negative from the blank and positive from the stack with no layer, so the calculation doesn't show which way it moves a threshold.", "threshold_shift_of_all_cells_V": {"mean": -0.107, "standard_error": 0.078, "cells": 128, "mean_from_the_stack_with_no_layer": 0.303}, "r2SCAN": {"vacuum_step_hafnia_less_silica_eV": -3.662, "slab_gap_eV": 1.749, "highest_filled_state_shares": {"O": 0.95, "Si": 0.04, "Hf": 0.0, "Nb": 0.0, "Tm": 0.01}, "lowest_empty_state_shares": {"O": 0.3, "Si": 0.0, "Hf": 0.03, "Nb": 0.67, "Tm": 0.0}, "threshold_shift_V": 1.731, "largest_force_left_eV_per_angstrom": 0.087, "dopants": {"Nb": {"effective_coordination_number": 4.5, "oxygen_bond_angstrom": 1.91, "share_of_its_oxygens_on_Si": 0.21, "share_of_its_oxygens_on_Hf": 0.29}, "Tm": {"effective_coordination_number": 5.65, "oxygen_bond_angstrom": 2.215, "share_of_its_oxygens_on_Si": 0.31, "share_of_its_oxygens_on_Hf": 0.34}}, "Si_O_Si_bridges": 42, "oxygens_on_one_Si": 12, "O_O_bonds": 0}, "structure_from_the_learned_potentials": {"cell_angstrom": [10.5, 10.5, 31.0], "elements": "O O O Si O Si O Si O O O Si Si O Si O Si O O Si O O O Si Si O O O Si Si O Si O Si O Si O Si O Si O O Si O Si O O O O Si O O O O O O O O O O Si O Si O Si O O O O O Si O O O O O Hf O Hf Hf Hf Hf O O O O Hf O O Hf O O Hf O O Hf O O Hf O O O Hf O O O O Hf O Hf Hf O O O Hf O Hf O Hf O Hf O O Hf O O O O O O O O O O Hf Hf O Hf O Hf O O Hf O O O Nb O O O O Nb O Tm O O O O O O Nb O Nb O O O O Tm O Nb Tm O O Tm O Nb Tm O Tm O", "tags": "000101100101110000010110110111000110101010011011010010101100001101010001111121112211212122222212221121112121221222111212111222212112112122122112111111111111111111111111111111111111", "positions_angstrom": [[5.747, 2.725, 7.695], [1.735, 3.892, 5.726], [0.318, 4.396, 7.873], [6.066, 3.294, 9.194], [6.294, 5.914, 7.555], [4.172, 2.693, 13.621], [1.894, 4.217, 10.107], [0.259, 4.372, 6.246], [9.318, 0.576, 5.465], [3.477, 1.409, 14.228], [5.131, 6.697, 5.459], [9.565, 9.745, 10.683], [0.744, 5.002, 9.376], [8.25, 3.235, 14.338], [8.843, 1.992, 6.125], [10.344, 5.91, 5.842], [7.461, 5.685, 8.657], [9.013, 8.357, 6.105], [1.593, 8.544, 7.829], [6.667, 9.159, 11.0], [6.5, 4.325, 5.504], [5.518, 8.882, 9.907], [10.031, 3.589, 12.462], [5.953, 2.95, 6.106], [1.452, 8.081, 9.353], [6.748, 7.909, 12.048], [3.918, 0.04, 8.692], [10.021, 5.301, 10.51], [9.709, 5.111, 12.084], [4.17, 8.946, 9.054], [9.634, 3.344, 5.635], [9.035, 6.769, 6.307], [1.346, 0.962, 8.497], [9.913, 6.697, 14.719], [5.676, 2.402, 12.862], [6.416, 5.857, 5.926], [0.246, 8.742, 10.185], [2.049, 9.017, 6.346], [6.332, 2.058, 10.233], [10.226, 0.905, 8.528], [7.15, 6.465, 10.018], [4.352, 7.884, 7.798], [3.193, 3.701, 6.454], [1.292, 6.514, 9.18], [6.853, 6.355, 11.594], [0.735, 9.336, 5.489], [2.923, 8.425, 9.991], [5.649, 5.46, 12.131], [9.304, 1.963, 7.694], [6.583, 1.572, 11.749], [8.743, 6.346, 7.879], [9.842, 10.011, 7.801], [8.921, 5.978, 15.768], [4.4, 3.028, 5.541], [8.078, 9.288, 10.213], [3.531, 5.275, 6.936], [4.922, 4.228, 9.755], [4.748, 3.704, 14.826], [7.236, 1.981, 5.79], [2.794, 10.474, 6.454], [9.833, 9.723, 6.201], [7.792, 6.409, 5.351], [9.139, 2.481, 13.258], [8.114, 1.844, 12.154], [3.943, 6.858, 6.562], [9.816, 0.738, 10.074], [7.516, 4.09, 8.974], [10.405, 6.036, 13.295], [2.828, 7.73, 5.748], [3.059, 2.506, 7.577], [2.815, 0.906, 7.806], [6.279, 10.488, 11.845], [0.896, 6.831, 15.538], [4.028, 5.075, 19.908], [7.844, 10.099, 20.67], [6.414, 8.741, 15.96], [0.482, 5.5, 25.218], [5.899, 5.364, 21.54], [1.626, 6.78, 17.574], [3.942, 1.201, 21.562], [2.233, 8.164, 24.114], [7.481, 5.5, 25.218], [4.082, 0.18, 17.03], [9.16, 0.087, 18.059], [7.483, 6.753, 23.635], [3.869, 2.471, 19.931], [9.231, 8.164, 24.116], [5.673, 2.68, 21.972], [7.48, 4.029, 23.831], [5.729, 2.913, 24.12], [0.481, 9.279, 23.831], [9.23, 4.352, 25.646], [7.483, 0.248, 25.224], [7.479, 1.502, 23.643], [7.321, 4.406, 19.286], [0.482, 0.247, 25.225], [5.736, 9.601, 25.646], [2.232, 4.35, 25.648], [2.293, 4.001, 20.092], [2.248, 0.067, 21.68], [7.484, 9.281, 23.827], [4.125, 7.895, 20.018], [7.657, 6.446, 21.542], [3.008, 6.577, 12.898], [5.726, 1.545, 25.597], [2.382, 8.564, 18.11], [2.23, 6.793, 25.586], [0.39, 6.613, 21.526], [5.731, 6.795, 25.588], [3.98, 5.5, 25.216], [5.611, 3.818, 20.205], [3.978, 4.027, 23.828], [9.229, 9.599, 25.649], [9.233, 1.543, 25.597], [2.32, 9.073, 20.162], [9.298, 7.928, 21.964], [5.045, 1.146, 18.392], [2.229, 1.54, 25.599], [7.363, 1.289, 21.528], [5.729, 4.354, 25.642], [5.921, 9.102, 20.423], [5.709, 7.836, 22.038], [0.428, 10.491, 19.914], [2.229, 2.91, 24.123], [0.481, 6.752, 23.633], [3.982, 6.753, 23.633], [2.234, 9.598, 25.644], [5.262, 3.26, 18.004], [9.234, 6.793, 25.59], [0.765, 2.548, 19.821], [2.085, 5.386, 21.506], [0.481, 1.5, 23.641], [2.215, 2.666, 21.954], [1.21, 8.826, 13.277], [9.229, 2.912, 24.122], [4.066, 6.502, 21.475], [3.978, 1.501, 23.641], [5.734, 8.164, 24.114], [9.344, 5.415, 21.294], [3.984, 0.247, 25.224], [3.986, 9.28, 23.83], [9.234, 2.067, 21.844], [0.638, 1.378, 21.521], [0.481, 4.027, 23.831], [3.358, 6.403, 16.826], [3.307, 3.502, 12.594], [7.437, 3.209, 17.83], [7.384, 7.637, 20.004], [7.082, 4.363, 16.509], [1.509, 5.12, 18.631], [0.649, 9.867, 15.527], [9.963, 9.931, 14.139], [4.041, 10.419, 19.858], [2.545, 0.289, 15.613], [8.428, 8.305, 17.457], [2.273, 7.906, 21.878], [0.603, 7.675, 19.754], [6.088, 9.72, 18.433], [8.376, 10.469, 15.261], [6.654, 1.949, 19.723], [7.628, 10.038, 16.851], [5.993, 6.664, 17.564], [0.041, 1.416, 18.362], [1.404, 1.391, 17.235], [9.309, 2.76, 17.817], [3.378, 8.705, 15.202], [6.141, 6.187, 14.992], [6.611, 4.388, 13.847], [10.138, 1.342, 13.856], [7.262, 6.988, 16.259], [9.177, 8.878, 19.544], [9.174, 8.105, 14.489], [8.117, 5.53, 12.334], [4.914, 4.91, 16.568], [6.837, 1.347, 17.181], [2.248, 7.632, 14.109], [3.565, 4.911, 11.184], [9.516, 9.775, 12.278], [4.466, 8.451, 17.156], [5.647, 0.092, 21.824]]}, "structure_after_r2SCAN": {"cell_angstrom": [10.5, 10.5, 31.0], "elements": "O O O Si O Si O Si O O O Si Si O Si O Si O O Si O O O Si Si O O O Si Si O Si O Si O Si O Si O Si O O Si O Si O O O O Si O O O O O O O O O O Si O Si O Si O O O O O Si O O O O O Hf O Hf Hf Hf Hf O O O O Hf O O Hf O O Hf O O Hf O O Hf O O O Hf O O O O Hf O Hf Hf O O O Hf O Hf O Hf O Hf O O Hf O O O O O O O O O O Hf Hf O Hf O Hf O O Hf O O O Nb O O O O Nb O Tm O O O O O O Nb O Nb O O O O Tm O Nb Tm O O Tm O Nb Tm O Tm O", "tags": "000101100101110000010110110111000110101010011011010010101100001101010001111121112211212122222212221121112121221222111212111222212112112122122112111111111111111111111111111111111111", "positions_angstrom": [[5.747, 2.725, 7.695], [1.735, 3.892, 5.726], [0.318, 4.396, 7.873], [6.105, 3.25, 9.176], [6.294, 5.914, 7.555], [4.259, 2.554, 13.492], [1.869, 4.09, 10.107], [0.259, 4.372, 6.246], [9.318, 0.576, 5.465], [3.644, 1.2, 14.031], [5.131, 6.697, 5.459], [9.54, 9.607, 10.553], [0.794, 4.951, 9.349], [8.444, 3.017, 14.298], [8.843, 1.992, 6.125], [10.344, 5.91, 5.842], [7.461, 5.685, 8.657], [9.013, 8.357, 6.105], [1.593, 8.544, 7.829], [6.684, 9.049, 10.965], [6.5, 4.325, 5.504], [5.481, 8.814, 9.937], [10.126, 3.506, 12.366], [5.953, 2.95, 6.106], [1.489, 8.015, 9.326], [6.781, 7.826, 12.056], [3.918, 0.04, 8.692], [10.055, 5.292, 10.445], [9.78, 5.027, 11.999], [4.16, 8.946, 9.047], [9.634, 3.344, 5.635], [9.035, 6.769, 6.307], [1.346, 0.962, 8.497], [9.957, 6.547, 14.622], [5.774, 2.316, 12.751], [6.416, 5.857, 5.926], [0.209, 8.584, 10.112], [2.049, 9.017, 6.346], [6.407, 1.968, 10.145], [10.226, 0.905, 8.528], [7.167, 6.429, 10.038], [4.352, 7.884, 7.798], [3.193, 3.701, 6.454], [1.461, 6.428, 9.198], [6.893, 6.265, 11.609], [0.735, 9.336, 5.489], [2.915, 8.441, 9.993], [5.721, 5.327, 12.133], [9.304, 1.963, 7.694], [6.676, 1.475, 11.644], [8.743, 6.346, 7.879], [9.842, 10.011, 7.801], [8.95, 5.777, 15.62], [4.4, 3.028, 5.541], [8.048, 9.172, 10.097], [3.531, 5.275, 6.936], [4.955, 4.155, 9.758], [4.822, 3.523, 14.725], [7.236, 1.981, 5.79], [2.794, 10.474, 6.454], [9.833, 9.723, 6.201], [7.792, 6.409, 5.351], [9.283, 2.34, 13.13], [8.202, 1.786, 12.044], [3.943, 6.858, 6.562], [9.822, 0.637, 10.069], [7.516, 4.09, 8.974], [10.516, 5.94, 13.206], [2.828, 7.73, 5.748], [3.059, 2.506, 7.577], [2.815, 0.906, 7.806], [6.379, 10.402, 11.808], [0.924, 6.702, 15.443], [4.111, 4.84, 19.683], [7.944, 9.864, 20.427], [6.466, 8.632, 15.727], [0.577, 5.197, 24.964], [5.989, 5.121, 21.306], [1.671, 6.604, 17.428], [4.026, 0.955, 21.31], [2.328, 7.861, 23.859], [7.576, 5.197, 24.964], [4.106, 0.013, 16.823], [9.219, -0.078, 17.858], [7.577, 6.45, 23.38], [3.948, 2.23, 19.686], [9.326, 7.86, 23.862], [5.754, 2.425, 21.729], [7.574, 3.726, 23.576], [5.823, 2.61, 23.866], [0.575, 8.976, 23.576], [9.324, 4.049, 25.391], [7.577, -0.055, 24.97], [7.574, 1.199, 23.388], [7.401, 4.216, 19.066], [0.576, -0.056, 24.97], [5.83, 9.298, 25.391], [2.326, 4.047, 25.394], [2.378, 3.761, 19.851], [2.334, -0.179, 21.459], [7.579, 8.978, 23.573], [4.214, 7.659, 19.768], [7.747, 6.185, 21.264], [3.028, 6.481, 12.756], [5.821, 1.242, 25.342], [2.444, 8.413, 17.908], [2.324, 6.49, 25.332], [0.474, 6.342, 21.258], [5.826, 6.492, 25.334], [4.075, 5.197, 24.962], [5.703, 3.588, 19.967], [4.072, 3.724, 23.574], [9.324, 9.296, 25.394], [9.327, 1.24, 25.342], [2.413, 8.86, 19.93], [9.392, 7.65, 21.716], [5.105, 0.95, 18.152], [2.323, 1.237, 25.345], [7.454, 1.05, 21.264], [5.823, 4.052, 25.388], [6.024, 8.865, 20.172], [5.802, 7.582, 21.785], [0.519, 10.253, 19.674], [2.324, 2.607, 23.869], [0.576, 6.449, 23.379], [4.076, 6.45, 23.378], [2.328, 9.295, 25.389], [5.343, 3.084, 17.817], [9.328, 6.49, 25.336], [0.854, 2.313, 19.589], [2.158, 5.12, 21.276], [0.576, 1.197, 23.387], [2.311, 2.4, 21.716], [1.241, 8.738, 13.054], [9.324, 2.609, 23.868], [4.153, 6.26, 21.213], [4.073, 1.198, 23.387], [5.829, 7.861, 23.86], [9.434, 5.146, 21.05], [4.078, -0.056, 24.969], [4.08, 8.977, 23.575], [9.324, 1.828, 21.626], [0.727, 1.126, 21.26], [0.576, 3.724, 23.577], [3.413, 6.252, 16.701], [3.328, 3.376, 12.54], [7.521, 3.017, 17.592], [7.486, 7.408, 19.758], [7.124, 4.136, 16.268], [1.584, 4.899, 18.44], [0.7, 9.621, 15.37], [10.024, 9.764, 13.952], [4.111, 10.185, 19.636], [2.589, 0.112, 15.361], [8.486, 8.161, 17.234], [2.358, 7.643, 21.633], [0.689, 7.41, 19.483], [6.144, 9.549, 18.211], [8.456, 10.362, 15.063], [6.767, 1.748, 19.483], [7.688, 9.892, 16.619], [6.081, 6.535, 17.337], [0.116, 1.231, 18.102], [1.468, 1.262, 16.967], [9.399, 2.588, 17.604], [3.403, 8.526, 15.017], [6.196, 6.011, 14.815], [6.757, 4.151, 13.756], [10.292, 1.151, 13.636], [7.321, 6.873, 16.001], [9.276, 8.658, 19.267], [9.172, 7.93, 14.404], [8.193, 5.432, 12.318], [4.973, 4.768, 16.414], [6.879, 1.186, 16.946], [2.221, 7.513, 13.933], [3.571, 4.823, 11.132], [9.447, 9.568, 12.163], [4.511, 8.28, 16.933], [5.744, -0.152, 21.567]]}, "notes_on_the_results": {"known_limit": "Where our DFT code holds a lanthanide's 4f shell in the core, it uses pslibrary's PAW files with an added f projector. That projector was set by agreement with VASP, so a repeat in VASP isn't wholly independent. "}, "run_times": ["melt and quench of 2 cells with the learned potential PET-MAD, 64 runs (180 atoms): 2,581 to 5,042 s each on 4 vCPUs (AMD EPYC, Intel Xeon).", "r²SCAN relaxation in our DFT code, 128 runs (180 atoms): 157 to 736 s each on 16 vCPUs (AMD EPYC, Intel Xeon).", "HSE06 single point in our DFT code, 4 runs (180 atoms): 952 to 1,019 s each on 16 vCPUs (AMD EPYC)."]}